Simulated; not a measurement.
{"formula": "CsLaCuCl6", "space_group": "C2", "property": "refractive index and optical absorption", "method": {"name": "r²SCAN+rVV10 by independent particles, moved to HSE06's gap, without excitons, local fields, phonons or spin–orbit coupling", "program": "dft", "known_error": "We have no test on magnets, and in our tests on 54 other crystals with direct gaps over 1.2 eV, it missed the refractive index measured below the gap by 3% on average."}, "notes": ["The onsets share the error of HSE06's gap. In our tests on 44 magnetic insulators of 3d metals, HSE06 missed the measured gap, mostly an edge of absorption, by 0.7 eV on average, and was usually too wide.", "The remaining notes are on the crystal's structure and ground state.", "Without a U, the gap in r²SCAN+rVV10 of a compound with moments on an open d shell can be several times too narrow.", "r²SCAN+rVV10 can choose the wrong magnetic order, or give one to a crystal that really has none."], "caution": "Some of these results are doubtful; see the notes after them.", "structure": {"cell": {"a": 7.122, "b": 10.483, "c": 7.99, "beta": 98.57}, "sites": [["Cs", "2a", 0, 0, 0], ["La", "2b", 0, 0.6495, 0.5], ["Cu", "2b", 0, 0.2708, 0.5], ["Cl", "4c", 0.1664, 0.4228, 0.6625], ["Cl", "4c", 0.1744, 0.1181, 0.6581], ["Cl", "4c", 0.2246, 0.7653, 0.76]], "relaxed_in": "r²SCAN+rVV10", "starting_structure": "a calculated one from the Alexandria database"}, "values": {"refractive_index_at_long_wavelengths": 1.69, "electronic_permittivity": 2.84, "refractive_index_at_589_nm": 1.72, "refractive_index_at_589_nm_by_polarisation": {"at 39° from c": 1.64, "along b": 1.75, "at 48° from a": 1.77}, "birefringence_at_long_wavelengths": 0.11, "birefringence_at_589_nm": 0.13, "abbe_number": 24, "onset_of_direct_absorption_at_1_per_μm_eV": 3.1, "onset_above_band_gap_eV": 0.02, "onset_of_direct_absorption_at_10_per_μm_eV": 4.01, "direct_absorption_at_589_nm_per_μm": 0, "efficiency_of_an_ideal_solar_cell_0.5_μm_thick_by_direct_absorption_percent": 1.3}, "ground_state": {"method": "r²SCAN+rVV10", "program": "dft", "energy_above_hull_meV_per_atom": 109, "magnetic_order": "antiferromagnetic", "kind_of_order_is_decided_in_this_method": false}, "notes_on_the_results": {"notes": ["Every transition is moved up by 1.68 eV, which makes the least direct gap 3.10 eV, as in HSE06. The band gap in HSE06 is 3.07 eV, and without phonons nothing is absorbed between the two.", "The transition across r²SCAN+rVV10's least direct gap is forbidden or nearly so: its Kane energy 2|p|²/m is under 0.01 eV. No transition at that point up to 3.0 eV higher has a mean Kane energy of 1 eV.", "Some polarisation reaches 1 per μm at 3.10 eV, and each has done so by 3.33 eV. But they don't all reach it at once until 6.07 eV.", "Up to 10 eV, the mean ε₂, smoothed by 0.1 eV, has peaks of 0.91 at 4.0 eV, 0.61 at 4.8 eV, 1.5 at 5.9 eV and 2.2 at 8.1 eV.", "Sunlight (AM1.5G) offers 1.5 mA/cm² above the band gap of 3.07 eV, of which a film 500 nm thick on a mirror, with no reflection at its front, absorbs 0.5. With only the radiative loss of a perfect absorber with that gap, a film's efficiency would be 1.3%. That is as uncertain as the absorption near the edge.", "The shift exceeds the gap that it corrects, so the strength of the absorption near the edge is uncertain. Where that absorption is strong, the index is uncertain too, even at long wavelengths. In a magnet one shift for all transitions is crude, and those within an ion's own shell, which colour many such crystals, are missing. r²SCAN+rVV10 misplaces the f levels of La, so the transitions from or to them are unreliable.", "The remaining notes are on the crystal's structure and ground state.", "The crystal's relaxation moved far from the starting structure.", "The magnetic order is undecided, since the lowest states are too close to rank with confidence.", "The gap depends on the order: in r²SCAN+rVV10 and on the same k-points, another state, with a net moment of 1.0 μB per formula unit, has a gap that is 0.12 eV narrower."]}, "run_times": {"this_property": ["HSE06 single point with band energies (18 atoms, 18 k-points, bands at 8 k-points, spin-polarised): 67 s on 32 vCPUs (Intel Xeon).", "r²SCAN+rVV10 single point with independent-particle optics (18 atoms, 72 k-points, 207 bands, k·p interpolation between the k-points, spin-polarised): 3.9 min on 16 vCPUs (Intel Xeon).", "r²SCAN+rVV10 single point with independent-particle optics (18 atoms, 72 k-points, 1 k-point for the optics, 54 empty bands, spin-polarised): 1.8 min on 16 vCPUs (Intel Xeon).", "Together these used 2.1 vCPU-hours."]}}